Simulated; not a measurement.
{"formula": "TaRh4In3", "space_group": "P4/mmm", "property": "orbital make-up of the electronic states", "method": {"name": "r²SCAN, with Löwdin's projections of the states", "program": "our DFT code", "known_error": "In our tests on 61 crystals, our DFT code and VASP agreed within 0.05 eV on a centre and 1 point on a share nine times in ten, but another choice of orbitals often changes a share by 10 to 60% of itself, and typically moves a centre by 0.1 eV, or by 0.3 for an early metal's d and 0.7 for a metal's p."}, "notes": ["Our DFT code projects the states on free atoms' orbitals, made orthogonal by Löwdin's method, and our own script averages over energy, so counts and shares are approximate.", "A shell's centre is the mean energy of the middle 80% of its filled states, over all its element's atoms, and its marks are the means around their 10% and 90% points. Its count includes its share of the bonds, so a formally empty shell has one too.", "Energies are from the Fermi level, and states are counted down to −12 eV, or −17 for Ta 5d, In 5s and In 5p. A shell may have gaps between its marks, so its centre is a mean and needn't be a level. Weight in a distant band can pull a mark far out, and the centre too.", "Densities of states are of both spins, and are converged to about 5%, except beside narrow peaks and in dips. Those at the Fermi level are averaged over about 0.1 eV, so beside a steep edge they take in its tail.", "The rest of the states lies in shells that aren't named, such as most elements' outer s, or in no orbital, as between the atoms. Most metals' empty p shells aren't projected on, so their neighbours' counts and shares take in part of that weight.", "These states are calculated without spin–orbit coupling, which would split In 5p and Ta 5d."], "values": {"filled_shells": {"Ta 5d": {"electrons_per_atom": 3.7, "centre_eV": -3.23, "lower_mark_eV": -5.2, "upper_mark_eV": -0.3}, "Rh 4d": {"electrons_per_atom": 8.4, "centre_eV": -2.74, "lower_mark_eV": -4.8, "upper_mark_eV": -1.2}, "In 5s": {"electrons_per_atom": 1.0, "centre_eV": -6.95, "lower_mark_eV": -9.3, "upper_mark_eV": -3.6}, "In 5p": {"electrons_per_atom": 2.0, "centre_eV": -4.16, "lower_mark_eV": -7.9, "upper_mark_eV": -1.3}}, "states_at_the_fermi_level_per_eV_per_atom": 0.53, "mean_states_per_eV_per_atom_in_ranges_from_the_fermi_level": {"−1.5 to 0 eV": 0.65, "−0.3 to 0 eV": 0.48, "0 to 0.3 eV": 0.56, "0 to 1.5 eV": 0.54}, "shares_at_the_fermi_level_percent": {"Rh 4d": 45, "Ta 5d": 36, "In 5p": 11, "In 5s": 2, "the rest": 5}, "states_at_the_fermi_level_per_eV_per_atom_of_its_element": {"Ta 5d": 1.55, "Rh 4d": 0.48, "In 5s": 0.027, "In 5p": 0.15}}, "structure": {"cell": {"a": 3.04, "c": 14.136}, "sites": [["Ta", "1a", 0, 0, 0], ["Rh", "2h", 0.5, 0.5, 0.1193], ["Rh", "2h", 0.5, 0.5, 0.3763], ["In", "1b", 0, 0, 0.5], ["In", "2g", 0, 0, 0.2518]], "relaxed_in": "r²SCAN", "starting_structure": "a calculated one from the Alexandria database"}, "ground_state": {"method": "r²SCAN", "program": "our DFT code", "energy_above_hull_meV_per_atom": 28, "magnetic_order": "none"}, "notes_on_the_results": {"notes": ["Within 1.5 eV of the Fermi level the density of states, per eV and atom and averaged over about 0.1 eV, is highest (1.45) at the lower end of that range. Within 1.5 eV of the Fermi level it is lowest (0.35) at the upper end of that range."]}, "run_times": {"this_property": ["Our DFT code, r²SCAN single point with density of states (8 atoms, 432 k-points, 2,420-point k-mesh for the density of states): 13 s on 16 vCPUs (AMD EPYC)."]}}